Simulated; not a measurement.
{"step": "Al(CH3)I* → AlI* + CH3*", "face": "Al₃Sc(111)", "about": "Part of a network of reactions for the thermal atomic layer deposition of Al3Sc on itself. The slab was cut from the crystal at rev-vdW-DF2's lattice (a = 4.094 Å), and is 7.3 Å thick, with its lowest 50% of atoms held and Al and Sc outermost. In rev-vdW-DF2 it had the lowest surface energy of 9 endings of 5 low-index faces that aren't polar, each in its smallest cell, at chemical potentials midway between those of the film's equilibria with its two neighbouring solids. In rev-vdW-DF2's tests of this slab with Cl, CO and an adatom, a finer k-mesh than the energies' moved an energy of adsorption by up to 0.03 eV (2.3%), a wider cell (where the site was the same) by 0.04 eV (2.8%), and more held layers by 0.11 eV (7.6%), where the percentages are of those energies' mean size.", "method": "Plane-wave PAW DFT in our DFT code. rev-vdW-DF2 made the structures and vibrations, from starts that learned potentials proposed, and r²SCAN+rVV10, optB88-vdW and RPBE are single points on those structures. optB88-vdW is close kin to rev-vdW-DF2, so their agreement shows little, and RPBE has no dispersion, so it binds large fragments too weakly. A star marks what is adsorbed. Each fragment is alone in its cell on a clean face, where a film that grows is crowded and rough. Energies are electronic, with no zero-point energy unless they say so. The slab is Al48Sc16, with its lowest 32 atoms held, in a cell of 1.16 nm² by 25 Å, with a dipole correction. Its k-mesh is 2×2 shifted for structures and 3×3 shifted for energies, which are extrapolated from a Gaussian smearing of 0.2 eV. Each energy had a search for lower electronic states. rev-vdW-DF2's also tested for a magnet, and the other methods have spin only where it found one. Wavenumbers are with the slab held still, so by the reduced mass the stretch of a bond to one of its atoms is too low, by up to about half where that atom is much the lighter. Reactants and products are each at their lowest found, and apart, from runs that aren't among those timed here. Atoms count as bonded within 1.22 times the sum of their covalent radii plus 0.1 Å, and hollows of different stacking aren't told apart.", "search": "The learned potential PET-MAD began 18 scans and 40 guesses with the bonds half made, and refined the lowest, which it also tried at 24 other places. Another learned potential climbed from 32 copies of the lowest tops. DFT tried 4 of the lowest paths, and a lower one may exist. Moves between sites and conformers are taken to be faster than the step. One calculator jumped between all these structures, which is the likely cause of any warning on its trajectory's energy.", "known_errors": ["Against 15 barriers of small molecules on Ru, Rh, Ir and NiAl, derived from measurements (three are those of functionals that match molecular beams, one of them RPBE), the mean absolute error was 0.41 eV (46% of the mean size) in rev-vdW-DF2, 0.50 (55%) in r²SCAN+rVV10, 0.35 (39%) in optB88-vdW and 0.16 (18%) in RPBE. On average rev-vdW-DF2 put the 7 from the gas 0.56 eV (77%) too low, the 5 splittings on the surface 0.29 eV (31%) too low and the 3 recombinations 0.28 eV (22%) too high. In rev-vdW-DF2, 29 differences between them of over 0.2 eV (0.87 on average) were 58% off, and 86% had the right sign. So rev-vdW-DF2 missed our pass mark (0.2 eV and 25%, with differences under 50% off and 85% right in sign). RPBE met it. Trends between faces are barely tested. No measured case had a halogen, a precursor or a large ligand, or was on Mo or a silicide.", "In all 26 whole reactions that were checked against tabulated enthalpies (of metal halides, carbonyls and RuO₄), all four methods put the way from the gaseous precursor to the film too far uphill, by a mean 1.6 to 1.9 eV a molecule (47% to 57% of the mean size). Their spread doesn't show this error, and how it's shared among the steps is unknown.", "A random 162 steps were searched again on PET-MAD alone, about three times as hard and from another seed. In rev-vdW-DF2 its top was over 0.1 eV lower (about 14% of a typical barrier) in 24, and that much higher in 11. Only 10 of the lower ones were converged saddles that lead to the products, and those were at most 0.5 eV lower.", "As a test of the program alone, VASP made r²SCAN+rVV10 single points on the same structures for 1099 steps of smaller fragments without spin. Its barriers differed from our DFT code's by a mean 0.004 eV (0.6% of their mean size), and by at most 0.03."], "outcome": "The top is a saddle that was converged on DFT's forces, with a negative curvature along its mode. DFT relaxations from its two sides gave the structures before and after it. Those could stop at 0.05 eV/Å, so either may be a shelf and no true minimum.", "top_above_the_reactants_eV": {"rev-vdW-DF2": 1.18, "r²SCAN+rVV10": 1.18, "optB88-vdW": 1.2, "RPBE": 1.21, "range": "0.03 eV, 3% of their mean size (0.02 eV without RPBE)"}, "reaction_energy_eV": {"rev-vdW-DF2": 0.4, "r²SCAN+rVV10": 0.28, "optB88-vdW": 0.42, "RPBE": 0.35, "range": "0.14 eV, 39% of their mean size (0.14 eV without RPBE)", "signs": "agree"}, "rates": {"about": "By transition-state theory, at kT/h over the highest in free energy of the top and the two sides, with no tunnelling, diffusion or count of equivalent paths. Where two fragments meet, a constant is per site, and is to be multiplied by both coverages. The adsorbate's atoms vibrate harmonically on a rigid slab, with imaginary modes and those under 50 cm⁻¹ raised to that, which understates the entropy of what is loosely bound.", "°C": [200, 300, 400], "forward": {"rev-vdW-DF2_zero_point_change_to_the_top_eV": -0.03, "rev-vdW-DF2_prefactor_over_the_top_at_300_°C_per_s": "7.8e+11", "log10_rate_constant_per_s": {"rev-vdW-DF2": [-0.3, 1.8, 3.3], "r²SCAN+rVV10": [-0.4, 1.8, 3.3], "optB88-vdW": [-0.6, 1.6, 3.1], "RPBE": [-0.7, 1.5, 3.0], "range": [0.4, 0.3, 0.3], "range_without_RPBE": [0.3, 0.2, 0.2]}}, "backward": {"rev-vdW-DF2_zero_point_change_to_the_top_eV": -0.02, "rev-vdW-DF2_prefactor_over_the_top_at_300_°C_per_s": "4.2e+12", "log10_rate_constant_per_s": {"rev-vdW-DF2": [4.6, 6.0, 7.0], "r²SCAN+rVV10": [3.3, 4.9, 6.1], "optB88-vdW": [4.6, 6.0, 7.0], "RPBE": [3.7, 5.3, 6.4], "range": [1.3, 1.1, 0.9], "range_without_RPBE": [1.3, 1.1, 0.9]}}}, "in_rev-vdW-DF2": {"apart": {"Al(CH3)I*": "Al to 2 Al and 1 Sc; I to 1 Sc", "AlI*": "Al to 3 Al", "CH3*": "C to 1 Al and 1 Sc; H to 1 Sc"}, "along_the_path": {"before": {"eV_against_the_top_on_the_structures_mesh": -1.2, "parting_Al1–C2_Å": 1.97, "bonded": "Al to 2 Al and 1 Sc; I to 1 Sc"}, "top": {"eV_against_the_top_on_the_structures_mesh": 0.0, "parting_Al1–C2_Å": 2.63, "bonded": "Al to 3 Al and 1 Sc; C to 1 Al and 1 Sc; H to 1 Sc"}, "after": {"eV_against_the_top_on_the_structures_mesh": -0.41, "parting_Al1–C2_Å": 4.95, "bonded": "Al to 2 Al and 1 Sc; C to 1 Al and 1 Sc; H to 1 Sc"}}, "at_the_top": {"bonds_to_the_slab_Å": {"Al1–Al(s)": [2.56, 2.62, 2.98], "Al1–Sc(s)": [3.15], "C2–Al(s)": [2.17], "C2–Sc(s)": [2.75], "H4–Sc(s)": [2.25]}, "own_bonds_Å": {"C2–H3": 1.11, "C2–H4": 1.12, "C2–H5": 1.1, "Al1–I6": 2.53}, "bader_charge_e": -1.03, "bader_charges_e": {"Al1": 0.47, "C2": -0.75, "H3": -0.04, "H4": -0.06, "H5": 0.04, "I6": -0.7}, "work_function_eV": {"clean": 4.43, "with_it": 4.6}, "d_band_centre_of_the_bonded_atoms_when_clean_eV": 1.95, "largest_move_of_a_slab_atom_Å": 0.34, "wavenumbers_cm-1": "106i 16 28 79 156 159 178 211 342 371 583 671 1254 1334 1392 2769 2820 2947", "structure_Å": "Al1 0.00 0.00 1.77; C2 2.61 0.31 1.97; H3 1.91 0.05 2.79; H4 3.31 -0.56 2.02; H5 3.16 1.17 2.38; I6 -0.63 -0.26 4.21; Sc(s) -2.17 -1.23 -0.14; Al(s) 0.68 -1.54 -0.23; Al(s) -0.89 1.44 -0.15; Al(s) 2.10 1.28 0.09; Sc(s) 3.53 -1.21 -0.12"}}, "run_times": ["a search for a fragment's poses with the learned potential PET-MAD (70 atoms): 486 s on 16 vCPUs (AMD EPYC).", "a search for a step's saddles with the learned potential PET-MAD (70 atoms): 1,287 s on 16 vCPUs (AMD EPYC).", "rev-vdW-DF2 search for a saddle and its ends in our DFT code, with the learned potential PET-MAD choosing the steps, 2 runs (70 atoms): 462 to 697 s each on 16 vCPUs (AMD EPYC).", "rev-vdW-DF2 relaxation of a slab in our DFT code (64 atoms): 17 s on 16 vCPUs (AMD EPYC).", "rev-vdW-DF2 single point on a slab in our DFT code, with a search for lower electronic states, 3 runs (64 to 70 atoms): 14 to 251 s each on 16 vCPUs (AMD EPYC).", "r²SCAN+rVV10 single point on a slab in our DFT code, with a search for lower electronic states, 2 runs (64 to 70 atoms): 59 to 79 s each on 16 vCPUs (AMD EPYC).", "optB88-vdW single point on a slab in our DFT code, with a search for lower electronic states, 2 runs (64 to 70 atoms): 23 to 36 s each on 16 vCPUs (AMD EPYC).", "RPBE single point on a slab in our DFT code, with a search for lower electronic states, 2 runs (64 to 70 atoms): 12 to 32 s each on 16 vCPUs (AMD EPYC).", "searches for saddles and their ends with a learned potential, and not DFT (70 atoms): 15 s on one shared H100.", "rev-vdW-DF2 force constants of an adsorbate by finite differences in our DFT code (70 atoms): 437 s on 16 vCPUs (AMD EPYC)."]}